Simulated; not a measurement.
{"formula": "SmBiO4", "space_group": "C2/c", "property": "refractive index and optical absorption", "method": {"name": "r²SCAN by independent particles, moved to HSE06's gap, without excitons, local fields, phonons or spin–orbit coupling", "program": "our DFT code", "known_error": "We have no test with 4f electrons held in the core, and in our tests on 54 other crystals with direct gaps over 1.2 eV, it missed the refractive index measured below the gap by 3% on average."}, "notes": ["If p, d or f levels of Bi form a band edge, spin–orbit coupling mixes them, which can brighten a weak or forbidden transition, though not one that parity forbids, and can shrink the spread between polarisations. The 4f electrons of Sm are held in the core, so every transition from or to them is missing, and the real crystal can absorb light below these onsets.", "The onsets share the error of HSE06's gap. In our tests on six semiconductors with 4f electrons in the core, HSE06's gap was narrower than the measured one, mostly an edge of absorption, by 0.35 eV on average and by up to 0.6.", "The remaining notes are on the crystal's structure and ground state.", "Sm is calculated as trivalent, with its 4f electrons held in the core, so their moment and levels are left out. Its PAW file is pslibrary's, regenerated with an added f projector that was set by agreement with VASP.", "Sm's empty 4f level may really lie below the conduction band, and narrow the gap.", "The gap in r²SCAN is typically 20 to 30% too narrow, by our tests.", "The ground state's values with spin–orbit coupling are our DFT code's without it, plus the changes that VASP finds in r²SCAN, since our DFT code can't add it with our PAW files that hold 4f electrons in the core."], "structure": {"cell": {"a": 7.307, "b": 11.289, "c": 5.287, "beta": 130.53}, "sites": [["Sm", "4e", 0, 0.1354, 0.25], ["Bi", "4e", 0, 0.6013, 0.25], ["O", "8f", 0.1689, 0.2839, 0.6667], ["O", "8f", 0.2417, 0.472, 0.2266]], "relaxed_in": "r²SCAN", "starting_structure": "a calculated one from the Materials Project"}, "values": {"refractive_index_at_long_wavelengths": 2.22, "electronic_permittivity": 4.92, "refractive_index_at_589_nm": 2.37, "refractive_index_at_589_nm_by_polarisation": {"along b": 2.34, "nearly perpendicular to the bc plane": 2.34, "at 4° from c": 2.43}, "birefringence_at_long_wavelengths": 0.089, "birefringence_at_589_nm": 0.092, "abbe_number": null, "onset_of_direct_absorption_at_1_per_μm_eV": 2.41, "onset_above_band_gap_eV": 0.15, "onset_of_direct_absorption_at_10_per_μm_eV": 3.11, "direct_absorption_at_589_nm_per_μm": 0, "efficiency_of_an_ideal_solar_cell_0.5_μm_thick_by_direct_absorption_percent": 13.1}, "ground_state": {"method": "r²SCAN", "program": "our DFT code", "energy_above_hull_meV_per_atom": 7, "magnetic_order_without_4f_moments": "none"}, "notes_on_the_results": {"notes": ["Every transition is moved up by 0.98 eV, which makes the least direct gap 2.34 eV, as in HSE06. The band gap in HSE06 is 2.26 eV, and without phonons nothing is absorbed between the two.", "The transition across r²SCAN's least direct gap, at Γ, is weak: its Kane energy 2|p|²/m is 0.61 eV, as a mean over polarisations. The first transition at that point whose mean Kane energy is 1 eV or more lies 0.20 eV higher.", "Some polarisation reaches 1 per μm at 2.34 eV, and at 2.63 eV all of them do, a spread of 0.29 eV. The first polarisation lies nearly perpendicular to the ab plane and the last at 13° from a, 85° apart.", "Up to 9 eV, the mean ε₂, smoothed by 0.1 eV, has peaks of 4.2 at 4.7 eV and 4.8 at 8.4 eV.", "The mean index rises by 0.2131 from 656 to 486 nm, for an Abbe number of 6.4, which doesn't count, since the crystal absorbs at or near those wavelengths.", "Sunlight (AM1.5G) offers 9.6 mA/cm² above the band gap of 2.26 eV, of which a film 500 nm thick on a mirror, with no reflection at its front, absorbs 7.3 by direct transitions. With only the radiative loss of a perfect absorber with that gap, a film's efficiency would be 13.1%.", "The remaining notes are on the crystal's structure and ground state.", "The crystal lies 7 meV per atom above another structure of this formula, one built by analogy with a form of PrBiO₄, in space group P2_1/c."]}, "run_times": {"this_property": ["Our DFT code, HSE06 single point with band energies (12 atoms, 90 k-points, bands at 5 k-points): 1.8 min on 16 vCPUs (Intel Xeon).", "Our DFT code, r²SCAN single point with independent-particle optics (12 atoms, 120 k-points, 60-point k-mesh for the optics, 97 bands, k·p interpolation between the k-points): 80 s on 4 vCPUs (Intel Xeon).", "Our DFT code, r²SCAN single point with independent-particle optics (12 atoms, 120 k-points, 1 k-point for the optics, 26 empty bands): 29 s on 4 vCPUs (Intel Xeon).", "Together these used 36 vCPU-minutes."]}}